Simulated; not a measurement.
{"formula": "K3Sb", "space_group": "Fm-3m", "property": "dielectric response", "method": {"name": "r²SCAN perturbation theory for the field, and r²SCAN+rVV10 finite displacements for the vibrations, at 0 K", "program": "dft", "known_error": "In our tests against measurements, in r²SCAN, electronic permittivities of main-group and closed-shell compounds were typically 4% too high (65 crystals), and static ones under 20 were 4% off (85, mostly measured at room temperature)."}, "notes": ["In our tests on crystals that have gaps under 1.5 eV and no Pb or Bi, the electronic permittivity was up to 40% off.", "The indices and the reflectance, at normal incidence, hold well below the gap and above the vibrations, and the polarisability is by Clausius and Mossotti's relation.", "Tensors have x along a and y in the plane of a and b, and a Born tensor is that of the atom at its site's listed position, with a row for each direction of the field. An element's sites are numbered in the structure's order.", "The listed frequencies are harmonic, at Γ and transverse, with each degenerate set given once. Stability away from Γ wasn't calculated.", "The values leave out spin–orbit coupling.", "The remaining notes are on the crystal's structure and ground state.", "The gap in r²SCAN+rVV10 is typically 20 to 30% too narrow, by our tests.", "With spin–orbit coupling a gap in r²SCAN+rVV10 is usually too narrow, so it needn't be nearer the real one than the gap without."], "caution": "Some of these results are doubtful; see the notes after them.", "values": {"static_permittivity": 14.2, "electronic_permittivity": 5.82, "ionic_permittivity": 8.43, "refractive_index": 2.41, "principal_refractive_indices": [2.412, 2.412, 2.412], "birefringence": 0.0, "reflectance_below_the_gap": 0.171, "electronic_polarisability_Å3_per_formula_unit": 21.7, "static_permittivity_tensor": [[14.2, 0, 0], [0, 14.2, 0], [0, 0, 14.2]], "electronic_permittivity_tensor": [[5.82, 0, 0], [0, 5.82, 0], [0, 0, 5.82]], "born_charges_e": [{"site": "K1", "mean": 1.2}, {"site": "K2", "mean": 0.79}, {"site": "Sb", "mean": -2.78}], "infrared_active_frequencies_cm-1": [66, 119], "permittivity_that_each_adds": [7.72, 0.71], "other_optical_frequencies_cm-1": [121], "highest_polar_longitudinal_frequency_cm-1": 132}, "structure": {"cell": {"a": 8.382}, "sites": [["K", "4a", 0, 0, 0], ["K", "8c", 0.25, 0.25, 0.25], ["Sb", "4b", 0.5, 0.5, 0.5]], "relaxed_in": "r²SCAN+rVV10", "starting_structure": "a measured one from the Crystallography Open Database"}, "ground_state": {"method": "r²SCAN+rVV10", "program": "dft", "energy_above_hull_meV_per_atom": 0, "magnetic_order": "none"}, "notes_on_the_results": {"notes": ["The least direct gap is only 1.40 eV in r²SCAN+rVV10, whose gaps are usually too narrow, so the electronic permittivity and the figures that grow with it may be too large. In our tests r²SCAN's ε∞ was 7% above measurement in GaAs, but 29% in Cu₂O, whose band edge has d states.", "Of the 8.43 that the ions add to the mean permittivity, 7.72 comes from the vibration at 66 cm⁻¹ (kinetic energy 69% K and 31% Sb) and 0.71 from that at 119 cm⁻¹ (82% K and 18% Sb). The polar vibrations' mean frequency, weighted by what each adds and taken over inverse squares, is 68 cm⁻¹.", "The lowest optical vibration's kinetic energy is 69% K and 31% Sb, and the highest one's 100% K.", "The structure's symmetry forbids piezoelectricity."]}, "run_times": {"this_property": ["r²SCAN+rVV10 finite-difference Γ-point phonons with their ground state, 2 runs (4 atoms): 12 s (6×6×6 k-mesh) and 12 s (9×9×9 k-mesh) on 16 vCPUs (AMD EPYC).", "r²SCAN DFPT permittivity and Born charges with their ground state (4 atoms, 6×6×6 k-mesh, further k-points of its own for the field's response): 18 s on 4 vCPUs (AMD EPYC).", "Together these used 7.6 vCPU-minutes."]}}